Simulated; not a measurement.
{"formula": "Sc6Ni5Rh", "space_group": "Cmmm", "property": "electric field gradients and quadrupole couplings", "method": {"name": "r²SCAN", "program": "our DFT code", "known_error": "In our tests on 74 crystals, 83 quadrupole couplings of various elements lay typically 10% from the measured ones, and within 25% four times in five, though small ones can be far off."}, "notes": ["The gradients are for atoms at rest. Vzz is the tensor's principal value of largest size. A coupling is the size of eQVzz/h, for the isotope's tabulated quadrupole moment Q (Stone, IAEA, INDC(NDS)-0833, 2021). A site's number counts its element's sites in the structure's order."], "caution": "Some of these results are doubtful; see the notes after them.", "structure": {"cell": {"a": 4.47, "b": 13.412, "c": 6.315}, "sites": [["Sc", "4k", 0, 0, 0.2472], ["Sc", "8n", 0, 0.3321, 0.2486], ["Ni", "2b", 0.5, 0, 0], ["Ni", "4i", 0, 0.1655, 0], ["Ni", "4j", 0, 0.1663, 0.5], ["Rh", "2c", 0.5, 0, 0.5]], "relaxed_in": "r²SCAN", "starting_structure": "a calculated one from the Alexandria database"}, "values": {"sites": {"Sc1": {"Vzz_1e21_V_per_m2": -0.48, "asymmetry": 0.6, "Vzz_axis": "along a", "isotope": "45Sc", "quadrupole_coupling_size_MHz": 2.53, "highest_NQR_line_MHz": 0.522}, "Sc2": {"Vzz_1e21_V_per_m2": -0.36, "asymmetry": 0.34, "Vzz_axis": "along its bonds to Ni and Rh", "isotope": "45Sc", "quadrupole_coupling_size_MHz": 1.9, "highest_NQR_line_MHz": 0.402}, "Ni1": {"Vzz_1e21_V_per_m2": -0.33, "asymmetry": 0.12, "isotope": "61Ni", "quadrupole_coupling_size_MHz": 1.27, "highest_NQR_line_MHz": 0.639}, "Ni2": {"Vzz_1e21_V_per_m2": 0.19, "asymmetry": 0.91, "isotope": "61Ni", "quadrupole_coupling_size_MHz": 0.752, "highest_NQR_line_MHz": 0.425}, "Ni3": {"Vzz_1e21_V_per_m2": null}, "Rh": {"Vzz_1e21_V_per_m2": null}}}, "ground_state": {"method": "r²SCAN", "program": "our DFT code", "energy_above_hull_meV_per_atom": 8, "magnetic_order": "none"}, "notes_on_the_results": {"notes": ["In 10²¹ V/m², Vzz comes out as +0.01 (asymmetry 0.21) at Ni3 and +0.38 (asymmetry 0.83) at Rh. That isn't given as a value, since it changes much with the k-points.", "At Sc1, a coarser mesh of k-points changes the gradient by 11%.", "At Sc2, a coarser mesh of k-points changes the gradient by 10%.", "The gradient at Ni1 and Ni2 is less sure than the known error says. In our repeats of gradients over 0.3 × 10²¹ V/m² that passed our other checks, our DFT code's and VASP's sizes differed by over a quarter at 17 of 48 sites of Ni and 12 of 44 of Ir, against 4% of all others.", "At Ni1 and Ni2, a coarser mesh of k-points may change the gradient by up to a quarter, or by 0.04 × 10²¹ V/m² where it is small.", "Where the asymmetry is near 1, Vzz's sign and axis say little."]}, "run_times": {"this_property": ["Our DFT code, r²SCAN single point with electric field gradients, 2 runs (12 atoms): 14 s (480 k-points) and 22 s (960 k-points) on 16 vCPUs (AMD EPYC)."]}}